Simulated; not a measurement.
{"formula": "InAl3P4", "space_group": "P-43m", "property": "lattice thermal conductivity", "of": {"temperature_K": 600}, "method": {"name": "the phonons' Boltzmann equation with three-phonon, four-phonon and isotope scattering, and wave-like tunnelling between branches, on forces from r²SCAN", "program": "The DFT code, phono3py 4.13 and FourPhonon 1.3, with our own scripts for the force constants", "known_error": "In our test of r²SCAN near 300 K on 44 crystals that are bonded in three dimensions, it lay typically 13% above single crystals' measured values and 50% above polycrystals', and one in ten was off by a factor of 2."}, "notes": ["The conductivity is the ordered model's. Scattering by disorder is left out, so the disordered alloy's may be several times lower, above all where it mixes unlike masses.", "The conductivity is a mean over directions, for the perfect lattice as it is at 0 K, whether or not that survives to this temperature.", "The force constants were fitted to the forces in 78 randomly displaced supercells, with Born charges found by perturbation theory with r²SCAN.", "The strongest bonds set the cubic forces' share, which says little of a loosely held atom.", "The carriers' medians are weighted by the heat that each mode carries, and that of the free path needn't be the product of the other two. These medians follow whichever modes still carry the heat, so more scattering can raise them.", "Branches are counted from the lowest at each wavevector.", "The phonons' mesh has 1,331 wavevectors, and a listed mode's share of the heat is that of all its equivalent wavevectors together. The modes nearest Γ also stand for the longer waves that the mesh misses, so their shares, and those of the lowest frequencies, depend on the mesh.", "Tunnelling between branches is in the conductivity, and is left out of the shares of the heat and of the medians. Tunnelling isn't calculated again for any figure in grains, with one isotope or without four-phonon scattering.", "The grains' walls are taken to scatter every phonon.", "Wavevectors q are in the reciprocal axes of the conventional cell.", "The remaining notes are on the crystal's structure and ground state.", "The gap in r²SCAN is typically 20 to 30% too narrow, by our tests."], "values": {"conductivity_W_per_m_K": 15, "isotopically_pure_conductivity_W_per_m_K": 15, "conductivity_in_100_nm_grains_W_per_m_K": 8.3, "lattice_thermal_diffusivity_mm2_per_s": 8.5, "isochoric_heat_capacity_MJ_per_m3_K": 1.82, "heat_carriers": {"median_free_path_nm": 79, "median_speed_km_per_s": 3.3, "median_lifetime_ps": 25, "percent_of_heat_capacity_that_carries_half_the_heat": 1.4}, "frequency_below_which_heat_is_carried_cm-1": {"50%": 66, "90%": 186}, "percent_of_heat_by_frequency_cm-1": {"0 to 25": 13, "25 to 50": 21, "50 to 75": 23, "75 to 100": 9, "100 to 125": 4, "125 to 150": 10, "150 to 175": 7, "175 to 200": 4, "200 to 225": 3, "225 to 250": 2, "over 250": 4}, "percent_of_heat_by_branch": {"1": 27, "2": 20, "3": 19, "4": 1, "5": 5, "6": 7, "7 to 24": 21}, "modes_that_carry_the_most_heat": [{"branch": 3, "at": "q = (1/11, 0, 0)", "equivalent_wavevectors": 6, "frequency_cm-1": 34, "speed_km_per_s": 6.2, "lifetime_ps": 120, "percent_of_heat": 6.1}, {"branch": 1, "at": "q = (1/11, 1/11, 0)", "equivalent_wavevectors": 12, "frequency_cm-1": 23, "speed_km_per_s": 3.0, "lifetime_ps": 230, "percent_of_heat": 4.8}, {"branch": 1, "at": "q = (1/11, 0, 0)", "equivalent_wavevectors": 6, "frequency_cm-1": 23, "speed_km_per_s": 4.1, "lifetime_ps": 190, "percent_of_heat": 4.3}, {"branch": 2, "at": "q = (1/11, 0, 0)", "equivalent_wavevectors": 6, "frequency_cm-1": 23, "speed_km_per_s": 4.1, "lifetime_ps": 190, "percent_of_heat": 4.3}, {"branch": 3, "at": "q = (1/11, 1/11, 0)", "equivalent_wavevectors": 12, "frequency_cm-1": 52, "speed_km_per_s": 6.1, "lifetime_ps": 48, "percent_of_heat": 4.1}, {"branch": 1, "at": "q = (2/11, 1/11, 0)", "equivalent_wavevectors": 24, "frequency_cm-1": 41, "speed_km_per_s": 3.7, "lifetime_ps": 68, "percent_of_heat": 3.2}, {"branch": 3, "at": "q = (2/11, 1/11, 0)", "equivalent_wavevectors": 24, "frequency_cm-1": 75, "speed_km_per_s": 4.5, "lifetime_ps": 31, "percent_of_heat": 2.3}, {"branch": 1, "at": "q = (2/11, 1/11, 1/11)", "equivalent_wavevectors": 24, "frequency_cm-1": 45, "speed_km_per_s": 3.4, "lifetime_ps": 53, "percent_of_heat": 2.1}], "heat_capacity_weighted_anharmonic_linewidth_percent_of_frequency": 0.96, "cubic_forces_at_classical_thermal_displacements_percent_of_harmonic": 22, "four_phonon_percent_of_heat_carrying_phonons_scattering": 12, "tunnelling_percent_of_conductivity": 2}, "structure": {"cell": {"a": 5.58}, "sites": [["In", "1a", 0, 0, 0], ["Al", "3c", 0, 0.5, 0.5], ["P", "4e", 0.261, 0.261, 0.261]], "relaxed_in": "r²SCAN", "starting_structure": "an ordered model of a disordered alloy, made by putting other elements into a structure from the Materials Project or the Crystallography Open Database and relaxing it with the learned potential PET-OMat"}, "ground_state": {"method": "r²SCAN", "program": "dft", "energy_above_hull_meV_per_atom": 12, "magnetic_order": "none"}, "notes_on_the_results": {"notes": ["The conductivity would be 15% higher without four-phonon scattering, and 2% lower in the relaxation-time approximation.", "Our own correction for the longest sound waves, which phono3py's mesh samples poorly, gives 11% of the conductivity.", "A separate calculation of its harmonic spectrum, by frozen waves, found no imaginary mode at its own wavevectors."]}, "run_times": {"this_property": ["Drawing of randomly displaced supercells: 2 s on 4 vCPUs (AMD EPYC).", "r²SCAN single point, 30 runs: from 4 s (40 atoms, 2×2×2 k-mesh) to 10 s (40 atoms, 18 k-points) on 16 vCPUs (AMD EPYC), summing to 3.0 min.", "r²SCAN single point, 52 runs: from 6 s (24 atoms, 2×2×2 k-mesh) to 16 s (32 atoms, 12 k-points) on 4 vCPUs (AMD EPYC), summing to 10 min.", "r²SCAN DFPT permittivity and Born charges with their ground state (8 atoms, 5×5×5 k-mesh, 5×5×5 k-mesh for the density and further k-points of its own for the field's response): 13 s on 4 vCPUs (AMD EPYC).", "phono3py and FourPhonon, phonon Boltzmann transport with three-phonon scattering and randomly sampled four-phonon processes, after a fit of force constants to given forces (8 atoms, 1,331 three-phonon q-points): 56 s on 16 vCPUs (Intel Xeon).", "Together these used 1.7 vCPU-hours."]}}